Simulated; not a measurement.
{"formula": "TaVW4", "space_group": "P4/mmm", "property": "orbital make-up of the electronic states", "method": {"name": "r²SCAN, with Löwdin's projections of the states", "program": "our DFT code", "known_error": "In our tests on 61 crystals, our DFT code and VASP agreed within 0.05 eV on a centre and 1 point on a share nine times in ten, but another choice of orbitals often changes a share by 10 to 60% of itself, and typically moves a centre by 0.1 eV, or by 0.3 for an early metal's d and 0.7 for a metal's p."}, "notes": ["Our DFT code projects the states on free atoms' orbitals, made orthogonal by Löwdin's method, and our own script averages over energy, so counts and shares are approximate.", "A shell's centre is the mean energy of the middle 80% of its filled states, over all its element's atoms, and its marks are the means around their 10% and 90% points. Its count includes its share of the bonds, so a formally empty shell has one too.", "Energies are from the Fermi level, and states are counted down to −17 eV. A shell may have gaps between its marks, so its centre is a mean and needn't be a level. Weight in a distant band can pull a mark far out, and the centre too.", "Densities of states are of both spins, and are converged to about 5%, except beside narrow peaks and in dips. Those at the Fermi level are averaged over about 0.1 eV, so beside a steep edge they take in its tail.", "The rest of the states lies in shells that aren't named, such as most elements' outer s, or in no orbital, as between the atoms. Most metals' empty p shells aren't projected on, so their neighbours' counts and shares take in part of that weight.", "These states are calculated without spin–orbit coupling, which would split Ta 5d and W 5d."], "structure": {"cell": {"a": 3.154, "c": 9.482}, "sites": [["Ta", "1a", 0, 0, 0], ["V", "1d", 0.5, 0.5, 0.5], ["W", "2g", 0, 0, 0.339], ["W", "2h", 0.5, 0.5, 0.1753]], "relaxed_in": "r²SCAN", "starting_structure": "a calculated one from the Alexandria database"}, "values": {"filled_shells": {"Ta 5d": {"electrons_per_atom": 4.0, "centre_eV": -2.41, "lower_mark_eV": -4.8, "upper_mark_eV": -0.7}, "V 3d": {"electrons_per_atom": 3.9, "centre_eV": -1.64, "lower_mark_eV": -3.8, "upper_mark_eV": -0.4}, "W 5d": {"electrons_per_atom": 5.0, "centre_eV": -2.44, "lower_mark_eV": -4.6, "upper_mark_eV": -0.7}}, "states_at_the_fermi_level_per_eV_per_atom": 0.4, "mean_states_per_eV_per_atom_in_ranges_from_the_fermi_level": {"−1.5 to 0 eV": 1.16, "−0.3 to 0 eV": 0.57, "0 to 0.3 eV": 0.33, "0 to 1.5 eV": 0.43}, "shares_at_the_fermi_level_percent": {"W 5d": 44, "V 3d": 20, "Ta 5d": 13, "the rest": 23}, "states_at_the_fermi_level_per_eV_per_atom_of_its_element": {"Ta 5d": 0.3, "V 3d": 0.48, "W 5d": 0.26}}, "ground_state": {"method": "r²SCAN", "program": "our DFT code", "energy_above_hull_meV_per_atom": 15, "magnetic_order": "none"}, "notes_on_the_results": {"notes": ["Within 1.5 eV of the Fermi level the density of states, per eV and atom and averaged over about 0.1 eV, is highest (1.64) at −1.00 eV. It stays above half of that from −2.83 to −0.33 eV, which reaches beyond those 1.5 eV. Within 1.5 eV of the Fermi level it is lowest (0.31) at +0.20 eV."]}, "run_times": {"this_property": ["Our DFT code, r²SCAN single point with density of states (6 atoms, 484 k-points, 3,087-point k-mesh for the density of states): 35 s on 4 vCPUs (AMD EPYC)."]}}